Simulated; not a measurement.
{"what": "The passage of one Hf atom through monolayer 1H-MoS₂ with O in place of both S atoms of one column.", "series": ["Metals through monolayer 1H-MoS₂ with O in place of both S atoms of one column (the metal changes)", "Hf through openings in monolayer 1H-MoS₂ (the opening changes)"], "method": "Plane-wave PAW DFT in our DFT code, with a smooth cutoff about 540 eV, Gaussian smearing of 0.01 eV, a dipole correction and a search for lower electronic states at each minimum and top. Structures, and every value that names no other method, are from r²SCAN+rVV10 on Γ alone, at its own lattice constant. The values of HSE06+rVV10, rev-vdW-DF2, RPBE are single points at those structures, and not their own minima or saddles. HSE06's rVV10 has our DFT code's own fitted damping. RPBE has no dispersion. Each value under energies includes the change that r²SCAN+rVV10 gave on a Γ-centred 3×3 k-mesh. The periodic cell is neutral, with one guest, and the sheet free-standing, with no substrate, metal film or field. Energies are static, with no zero-point or thermal terms, and with collinear spin and no spin–orbit coupling.", "search": "The learned potential PET-MAD-S 1.6 proposed the structures: it dropped the atom on up to ten spots of each face (or of one, where they're alike) and put it at 16 random places in the sheet, all within 2.4 Å of the defect's middle, and relaxed 12 ways through, of which 2 had their minima relaxed in DFT. The minima and tops given here were then relaxed in r²SCAN+rVV10, with every atom free and the cell fixed, the tops by a climbing elastic band. The atom was also dropped into the widest channel in r²SCAN+rVV10 itself. The path is the lowest over all those hops, which may be joined through copies by symmetry. Hops that looked far lower than the highest weren't climbed. No path was tried on which the atom stays behind in place of one of the sheet's, so a lower route may exist.", "lab_check": "The barriers are unchecked, as we found no measured one for a metal's passage through a known opening. Against related measurements, mostly on supported sheets or bulk crystals, r²SCAN+rVV10 missed two of our marks. Taking a top under the free atom's energy plus 0.3 eV as passable, it gave 4 of 5 reported outcomes (3 of them inferred with DFT's help), but not the only one that was blocked, Au at bilayer silica. For K on graphene it gave a binding 46% (0.46 eV) stronger, and a height just over 7% lower, than those on graphite, against marks of 25% and 7%. It met our marks on 6 bond lengths in graphene's holes (1.2% off on average; 4 are EXAFS fits of N-doped carbon powders) and on adatoms' sites and magnetism (5 of 6 right, but not Co's site).", "known_errors": "The search can miss a lower path or minimum. A second one, with other random starts and twice the effort, moved 5 of 58 random cases' barriers by over 0.1 eV: one down by 0.4 eV (53%), and four up by 8 to 14%. Another learned potential led DFT to a barrier over 0.1 eV lower in 2 of 27 (by 4 to 5%), and to such a deeper minimum in 1 of 28 (by 7% of its binding). Cells about twice as large moved 10 barriers by 0.05 eV on average (1.5% of their mean, but 45% of the smallest), and their binding energies by up to 7%, though the cases that depend most on the k-mesh weren't among them. In 4 cases VASP, on the same structures, differed by up to 0.02 eV in the barrier (at most 8%) and up to 0.13 eV in the binding energy (29% of that one).", "definitions": "A minimum counts if the guest has pulled none of the sheet's atoms from its place and lies within 3.2 Å of the defect's axis, or else only where no other was found. A landing is the lowest such one that an atom dropped from that side relaxed into, which can lie within the sheet, or at which the proposed paths stopped at over 2.1 Å from the middle on that side, if the way from there has the same top. A barrier is the path's top over that landing, so it leaves out the energy to get away again afterwards. The binding energy is the free atom's and the empty sheet's, less that of the deepest minimum that counts, which needn't lie on the path. A height is over the sheet's middle plane, as that lies about the atom. The solid metal is hcp Hf.", "doubts": ["Some of these results are doubtful; see the notes after them."], "empty_sheet": {"cell": "Mo27S52O2", "unstrained_lattice_constant_A": 3.172, "faces_are_alike": true, "widest_straight_channel_radius_to_the_nuclei_A": 1.77, "cell_moment_muB": {"r²SCAN+rVV10": 0.0, "HSE06+rVV10": 0.0, "rev-vdW-DF2": 0.0, "RPBE": 0.0}, "highest_filled_and_lowest_empty_level_from_the_upper_vacuum_eV": {"r²SCAN+rVV10": [-6.11, -4.48], "HSE06+rVV10": [-6.43, -4.36]}, "about": "This is the lowest form that was found from starts near the plain cut. One whose atoms have hopped to other sites could be lower.", "largest_move_as_the_opening_relaxed_A": 0.16}, "free_atom_moment_muB": {"r²SCAN+rVV10": 2.0, "HSE06+rVV10": 2.0, "rev-vdW-DF2": 2.0, "RPBE": 2.0}, "energies": {"barrier_from_above_eV": {"r²SCAN+rVV10": 3.11, "HSE06+rVV10": 2.58, "rev-vdW-DF2": 3.31, "RPBE": 3.63}, "binding_energy_eV": {"r²SCAN+rVV10": 5.25, "HSE06+rVV10": 5.46, "rev-vdW-DF2": 5.11, "RPBE": 4.38}, "top_over_the_free_atom_eV": {"r²SCAN+rVV10": -2.15, "HSE06+rVV10": -2.88, "rev-vdW-DF2": -1.8, "RPBE": -0.75}, "deepest_minimum_over_the_solid_metal_eV": {"r²SCAN+rVV10": 1.44}, "top_over_the_solid_metal_eV": {"r²SCAN+rVV10": 4.54}, "deepest_minimum_over_an_adatom_on_the_perfect_sheet_eV": {"r²SCAN+rVV10": -2.45, "HSE06+rVV10": -2.83, "rev-vdW-DF2": -2.5, "RPBE": -2.44}, "top_over_an_adatom_on_the_perfect_sheet_eV": {"r²SCAN+rVV10": 0.65, "HSE06+rVV10": -0.24, "rev-vdW-DF2": 0.81, "RPBE": 1.19}}, "agreement": {"barrier_from_above": "The 4 functionals span 1.05 eV (34% of r²SCAN+rVV10's value), and agree on the sign.", "binding_energy": "The 4 functionals span 1.08 eV (21% of r²SCAN+rVV10's value), and agree on the sign.", "top_over_the_free_atom": "The 4 functionals span 2.13 eV (99% of r²SCAN+rVV10's value), and agree on the sign."}, "rates": {"about": "log₁₀ of the passages a second of an atom at the upper landing, by Arrhenius's law with an assumed, and not calculated, attempt frequency of 10¹³ per second. It leaves out getting away on the far side, and the atom's leaving by easier ways.", "at_100_C": {"r²SCAN+rVV10": -29.0, "HSE06+rVV10": -21.8, "rev-vdW-DF2": -31.7, "RPBE": -36.0, "spread_in_decades": 14.2}, "at_400_C": {"r²SCAN+rVV10": -10.3, "HSE06+rVV10": -6.3, "rev-vdW-DF2": -11.8, "RPBE": -14.2, "spread_in_decades": 7.9}}, "landing_from_above": {"height_A": 2.24, "nearest_neighbours_A": {"O": [1.8], "S": [2.61, 2.61], "Mo": [2.76, 2.76, 3.2]}, "guest_hirshfeld_moment_muB": 0.0, "guest_bader_charge_e": 1.78, "sheet_bonds_opened": ["Mo–O from 2.06 to 3.53 Å", "Mo–O from 2.06 to 3.53 Å"], "largest_move_of_a_sheet_atom_A": 1.66, "cell_moment_muB": {"r²SCAN+rVV10": 0.0, "HSE06+rVV10": 0.0, "rev-vdW-DF2": 0.0, "RPBE": 0.0}, "highest_filled_and_lowest_empty_level_from_the_upper_vacuum_eV": {"r²SCAN+rVV10": [-5.4, -4.15], "HSE06+rVV10": [-5.72, -4.01]}}, "top_of_the_path": {"height_A": -0.62, "nearest_neighbours_A": {"O": [1.95, 2.03], "Mo": [2.56, 2.77, 2.77, 3.35, 3.35], "S": [2.58, 2.58]}, "guest_hirshfeld_moment_muB": 0.0, "guest_bader_charge_e": 2.02, "sheet_bonds_opened": ["Mo–O from 2.06 to 3.77 Å", "Mo–O from 2.06 to 4.50 Å"], "sheet_bonds_made": ["Mo–S from 4.10 to 2.46 Å", "Mo–S from 4.10 to 2.44 Å"], "largest_move_of_a_sheet_atom_A": 1.84, "cell_moment_muB": {"r²SCAN+rVV10": 0.0, "HSE06+rVV10": 0.0, "rev-vdW-DF2": 0.0, "RPBE": 0.0}, "highest_filled_and_lowest_empty_level_from_the_upper_vacuum_eV": {"r²SCAN+rVV10": [-5.29, -4.73], "HSE06+rVV10": [-5.65, -4.52]}, "energy_of_bending_the_sheet_alone_eV": 8.27}, "path": {"about": "From above to below, in r²SCAN+rVV10, without the finer mesh. Energies count from the landing from above, and the images' include the smearing's entropy.", "steps": [{"minimum_eV": 0.0, "height_A": 2.24, "nearest_neighbours_A": {"O": [1.8], "S": [2.61, 2.61], "Mo": [2.76, 2.76, 3.2]}}, {"hop": "climbed", "top_eV": 3.07, "images_height_A": [2.24, 2.33, 1.89, 1.09, 0.11, -0.62, -1.45, -2.35, -2.24], "images_eV": [0.0, 0.93, 1.71, 2.77, 2.76, 3.07, 2.22, 0.88, 0.0], "images_cell_moment_muB": [0, 0, 0, 0, 0, 0, 0, 0, 0]}, {"minimum_eV": 0.0, "height_A": -2.24, "nearest_neighbours_A": {"O": [1.8], "S": [2.61, 2.61], "Mo": [2.76, 2.76, 3.2]}}], "crosses_this_far_from_the_axis_A": 1.2}, "structures": {"about": "Cartesian positions in Å, from r²SCAN+rVV10, of the guest and of 24 of the sheet's atoms about its way.", "cell": [[14.276, 8.242, 0.0], [-14.276, 8.242, 0.0], [0.0, 0.0, 17.0]], "empty": ["Mo 3.14 -1.81 0.00", "Mo 1.46 0.84 0.00", "S 3.10 0.01 1.55", "S 3.10 0.01 -1.55", "S -4.75 2.74 1.56", "S -4.75 2.74 -1.56", "Mo -1.46 0.84 0.00", "O 0.00 0.00 1.17", "O 0.00 0.00 -1.17", "Mo -3.16 3.63 0.00", "S -1.56 2.68 1.55", "S -1.56 2.68 -1.55", "Mo 0.00 3.63 0.00", "S 1.56 2.68 1.55", "S 1.56 2.68 -1.55", "Mo -3.14 -1.81 0.00", "S -1.54 -2.69 1.55", "S -1.54 -2.69 -1.55", "Mo 0.00 -1.69 0.00", "S 1.54 -2.69 1.55", "S 1.54 -2.69 -1.55", "Mo -4.72 0.92 0.00", "S -3.10 0.01 1.55", "S -3.10 0.01 -1.55"], "landing_from_above": ["Hf -0.71 -0.41 2.25", "Mo 3.16 -1.83 0.04", "Mo 1.47 0.85 0.27", "S 3.25 -0.02 1.61", "S 3.02 0.03 -1.44", "S -4.77 2.75 1.52", "S -4.75 2.74 -1.59", "Mo -1.56 0.87 -0.04", "O 0.84 0.48 2.52", "O 0.02 0.01 -0.98", "Mo -3.17 3.63 -0.02", "S -1.58 2.67 1.55", "S -1.53 2.73 -1.58", "Mo 0.00 3.65 0.04", "S 1.61 2.82 1.61", "S 1.54 2.60 -1.44", "Mo -3.18 -1.83 -0.04", "S -1.59 -2.77 1.55", "S -1.60 -2.72 -1.60", "Mo -0.02 -1.79 -0.04", "S 1.52 -2.71 1.55", "S 1.60 -2.69 -1.58", "Mo -4.77 0.92 -0.04", "S -3.19 0.00 1.55", "S -3.15 -0.02 -1.60"], "top_of_the_path": ["Hf -0.96 0.55 -0.75", "Mo 3.25 -1.88 -0.02", "Mo 1.73 0.77 -0.15", "S 3.19 -0.04 1.53", "S 3.35 -0.08 -1.63", "S -4.72 2.73 1.64", "S -4.71 2.72 -1.41", "Mo -3.05 1.76 0.11", "O 0.15 -0.09 0.83", "O 0.56 -0.32 -1.59", "Mo -3.14 4.16 0.09", "S -1.55 2.88 1.55", "S -1.63 2.90 -1.60", "Mo 0.07 3.67 -0.06", "S 1.59 2.60 1.46", "S 1.63 2.68 -1.63", "Mo -3.14 -1.89 -0.06", "S -1.46 -2.67 1.46", "S -1.51 -2.75 -1.63", "Mo 0.20 -1.89 -0.15", "S 1.63 -2.74 1.53", "S 1.74 -2.86 -1.63", "Mo -5.17 0.64 0.09", "S -3.27 -0.10 1.55", "S -3.32 -0.04 -1.60"]}, "notes_on_the_results": {"doubts": ["At the landing from above the guest has pulled one of the sheet's atoms from its place, so the opening has changed."]}, "run_times": ["relaxation with r²SCAN+rVV10 in our DFT code (3 atoms): 6 s on 8 vCPUs (AMD EPYC).", "starting structures, relaxed by the learned potential PET-MAD-S 1.6 (81 atoms): 46 s on 4 vCPUs (AMD EPYC).", "r²SCAN+rVV10 relaxations in our DFT code, with searches for lower electronic states, 13 runs (81 to 82 atoms): 117 to 4,843 s each on 16 vCPUs (AMD EPYC, AMD EPYC 9755, Intel Xeon).", "a search for resting places and paths, by the learned potential PET-MAD-S 1.6 (82 atoms): 2,469 s on 8 vCPUs (AMD EPYC).", "r²SCAN+rVV10 climbing elastic band in our DFT code, with a search for lower electronic states at its top, 3 runs (82 atoms): 1,086 to 2,967 s each on 16 vCPUs (AMD EPYC, AMD EPYC 9755, Intel Xeon).", "single points in our DFT code, with searches for lower electronic states, by r²SCAN+rVV10, rev-vdW-DF2, RPBE, 4 runs (1 to 82 atoms): 83 to 1,408 s each on 16 vCPUs (AMD EPYC, AMD EPYC 9755).", "HSE06+rVV10 single point in our DFT code, started from r²SCAN+rVV10's, with searches for lower electronic states, 2 runs (82 atoms): 58 s each on one H100.", "single points in our DFT code, with searches for lower electronic states, by r²SCAN+rVV10 (81 atoms): 349 s on 16 vCPUs (AMD EPYC 9755).", "HSE06+rVV10 single point in our DFT code, started from r²SCAN+rVV10's, with searches for lower electronic states, 2 runs (1 to 81 atoms): 14 to 44 s each on one H200.", "r²SCAN+rVV10 relaxation of the solid metal in our DFT code (2 atoms): 25 s on 8 vCPUs (AMD EPYC)."]}